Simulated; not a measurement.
{"formula": "Ag3Zn12Al", "space_group": "P4/mmm", "property": "plasma frequency and Fermi velocity", "method": {"name": "r²SCAN", "program": "The DFT code and BoltzTraP2 26.3.1", "known_error": "In our tests on 28 metals, its plasma frequencies missed the measured ones by 13% in the median and were mostly too high, most of all in the magnets Fe and FeSn, at 1.7 and 2.6 times the measured."}, "notes": ["BoltzTraP2 interpolated the bands from 3996 irreducible k-points. The sums over the Fermi surface are at 300 K, without spin–orbit coupling. The plasma frequency is Drude's, unscreened. All electrons are taken to have one mean free path λ, which isn't calculated. Correlations that make electrons heavier are left out."], "values": {"plasma_frequency_eV": 8.36, "rms_fermi_velocity_1e5_m_per_s": 11.6, "resistivity_times_mean_free_path_1e-16_ohm_m2": 8.82, "lowest_plasma_frequency_eV": 7.67, "highest_plasma_frequency_eV": 8.69, "resistivity_times_mean_free_path_along_best_axis_1e-16_ohm_m2": 8.14, "resistivity_times_mean_free_path_along_worst_axis_1e-16_ohm_m2": 10.6}, "structure": {"cell": {"a": 3.881, "c": 15.766}, "sites": [["Ag", "1a", 0, 0, 0], ["Ag", "2g", 0, 0, 0.2502], ["Zn", "1c", 0.5, 0.5, 0], ["Zn", "1d", 0.5, 0.5, 0.5], ["Zn", "2h", 0.5, 0.5, 0.2484], ["Zn", "4i", 0, 0.5, 0.1246], ["Zn", "4i", 0, 0.5, 0.3775], ["Al", "1b", 0, 0, 0.5]], "relaxed_in": "r²SCAN", "starting_structure": "a calculated one from the Alexandria database"}, "ground_state": {"method": "r²SCAN", "program": "dft", "energy_above_hull_meV_per_atom": 52, "magnetic_order": "none"}, "notes_on_the_results": {"notes": ["The plasma frequency is 8.69 eV in the ab plane and 7.67 along c, with a root mean square of 8.36. On their own k-mesh, these sums have 0.30 states per eV and atom at the Fermi level.", "The resistivity times λ is 8.14 × 10⁻¹⁶ Ω m² in the ab plane and 10.6 along c, with a harmonic mean of 8.82."]}, "run_times": {"this_property": ["r²SCAN single point with band energies, 15 runs (16 atoms, 196 k-points): from 11 s (bands at 44 k-points) to 46 s (bands at 999 k-points) on 16 vCPUs (AMD EPYC), summing to 8.2 min.", "BoltzTraP2, band interpolation and Boltzmann transport, 5 runs (16 atoms): from 20 s (12 bands, 588 irreducible k-points) to 36 s (13 bands, 1,467 irreducible k-points) on 4 vCPUs (Intel Xeon), summing to 2.1 min.", "BoltzTraP2, band interpolation and Boltzmann transport (16 atoms, 13 bands, 3,996 irreducible k-points): 84 s on 32 vCPUs (AMD EPYC).", "Together these used 3.1 vCPU-hours."]}}